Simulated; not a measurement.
{"what": "The passage of one Bi atom through monolayer 1H-WS₂ with two neighbouring empty S columns.", "series": ["Metals through monolayer 1H-WS₂ with two neighbouring empty S columns (the metal changes)", "Bi through openings in monolayer 1H-WS₂ (the opening changes)"], "method": "Plane-wave PAW DFT in our DFT code, with a smooth cutoff about 330 eV, Gaussian smearing of 0.01 eV, a dipole correction and a search for lower electronic states at each minimum and top. Structures, and every value that names no other method, are from r²SCAN+rVV10 on Γ alone, at its own lattice constant. The values of HSE06+rVV10, rev-vdW-DF2, RPBE are single points at those structures, and not their own minima or saddles. HSE06's rVV10 has our DFT code's own fitted damping. RPBE has no dispersion. Each value under energies includes the change that r²SCAN+rVV10 gave on a Γ-centred 3×3 k-mesh. The periodic cell is neutral, with one guest, and the sheet free-standing, with no substrate, metal film or field. Energies are static, with no zero-point or thermal terms, and with collinear spin and no spin–orbit coupling.", "search": "The learned potential PET-MAD-S 1.6 proposed the structures: it dropped the atom on up to ten spots of each face (or of one, where they're alike) and put it at 16 random places in the sheet, all within 3.0 Å of the defect's middle, and relaxed 13 ways through, of which 2 had their minima relaxed in DFT. The minima and tops given here were then relaxed in r²SCAN+rVV10, with every atom free and the cell fixed, the tops by a climbing elastic band. The atom was also dropped into the widest channel in r²SCAN+rVV10 itself. The path is the lowest over all those hops, which may be joined through copies by symmetry. Hops that looked far lower than the highest weren't climbed. No path was tried on which the atom stays behind in place of one of the sheet's, so a lower route may exist.", "lab_check": "The barriers are unchecked, as we found no measured one for a metal's passage through a known opening. Against related measurements, mostly on supported sheets or bulk crystals, r²SCAN+rVV10 missed two of our marks. Taking a top under the free atom's energy plus 0.3 eV as passable, it gave 4 of 5 reported outcomes (3 of them inferred with DFT's help), but not the only one that was blocked, Au at bilayer silica. For K on graphene it gave a binding 46% (0.46 eV) stronger, and a height just over 7% lower, than those on graphite, against marks of 25% and 7%. It met our marks on 6 bond lengths in graphene's holes (1.2% off on average; 4 are EXAFS fits of N-doped carbon powders) and on adatoms' sites and magnetism (5 of 6 right, but not Co's site).", "known_errors": "The search can miss a lower path or minimum. A second one, with other random starts and twice the effort, moved 5 of 58 random cases' barriers by over 0.1 eV: one down by 0.4 eV (53%), and four up by 8 to 14%. Another learned potential led DFT to a barrier over 0.1 eV lower in 2 of 27 (by 4 to 5%), and to such a deeper minimum in 1 of 28 (by 7% of its binding). Cells about twice as large moved 10 barriers by 0.05 eV on average (1.5% of their mean, but 45% of the smallest), and their binding energies by up to 7%, though the cases that depend most on the k-mesh weren't among them. In 4 cases VASP, on the same structures, differed by up to 0.02 eV in the barrier (at most 8%) and up to 0.13 eV in the binding energy (29% of that one).", "definitions": "A minimum counts if the guest has pulled none of the sheet's atoms from its place and lies within 3.8 Å of the defect's axis, or else only where no other was found. A landing is the lowest such one that an atom dropped from that side relaxed into, which can lie within the sheet, or at which the proposed paths stopped at over 2.1 Å from the middle on that side, if the way from there has the same top. A barrier is the path's top over that landing, so it leaves out the energy to get away again afterwards. The binding energy is the free atom's and the empty sheet's, less that of the deepest minimum that counts, which needn't lie on the path. A height is over the sheet's middle plane, as that lies about the atom. The solid metal is rhombohedral Bi.", "empty_sheet": {"cell": "W27S50", "unstrained_lattice_constant_A": 3.17, "faces_are_alike": true, "widest_straight_channel_radius_to_the_nuclei_A": 1.65, "cell_moment_muB": {"r²SCAN+rVV10": 0.0, "HSE06+rVV10": 0.0, "rev-vdW-DF2": 0.0, "RPBE": 0.0}, "highest_filled_and_lowest_empty_level_from_the_upper_vacuum_eV": {"r²SCAN+rVV10": [-5.85, -5.03], "HSE06+rVV10": [-6.12, -4.89]}, "about": "This is the lowest form that was found from starts near the plain cut. One whose atoms have hopped to other sites could be lower.", "largest_move_as_the_opening_relaxed_A": 0.28}, "free_atom_moment_muB": {"r²SCAN+rVV10": 3.0, "HSE06+rVV10": 3.0, "rev-vdW-DF2": 3.0, "RPBE": 3.0}, "energies": {"barrier_from_above_eV": {"r²SCAN+rVV10": 4.63, "HSE06+rVV10": 4.2, "rev-vdW-DF2": 4.8, "RPBE": 5.28}, "binding_energy_eV": {"r²SCAN+rVV10": 2.77, "HSE06+rVV10": 3.28, "rev-vdW-DF2": 2.94, "RPBE": 1.93}, "top_over_the_free_atom_eV": {"r²SCAN+rVV10": 1.86, "HSE06+rVV10": 0.92, "rev-vdW-DF2": 1.86, "RPBE": 3.35}, "deepest_minimum_over_the_solid_metal_eV": {"r²SCAN+rVV10": -0.22}, "top_over_the_solid_metal_eV": {"r²SCAN+rVV10": 4.4}, "deepest_minimum_over_an_adatom_on_the_perfect_sheet_eV": {"r²SCAN+rVV10": -2.5, "HSE06+rVV10": -2.96, "rev-vdW-DF2": -2.61, "RPBE": -2.0}, "top_over_an_adatom_on_the_perfect_sheet_eV": {"r²SCAN+rVV10": 2.13, "HSE06+rVV10": 1.23, "rev-vdW-DF2": 2.19, "RPBE": 3.28}}, "agreement": {"barrier_from_above": "The 4 functionals span 1.08 eV (23% of r²SCAN+rVV10's value), and agree on the sign.", "binding_energy": "The 4 functionals span 1.35 eV (49% of r²SCAN+rVV10's value), and agree on the sign.", "top_over_the_free_atom": "The 4 functionals span 2.43 eV (131% of r²SCAN+rVV10's value), and agree on the sign."}, "rates": {"about": "log₁₀ of the passages a second of an atom at the upper landing, by Arrhenius's law with an assumed, and not calculated, attempt frequency of 10¹³ per second. It leaves out getting away on the far side, and the atom's leaving by easier ways.", "at_100_C": {"r²SCAN+rVV10": -49.5, "HSE06+rVV10": -43.7, "rev-vdW-DF2": -51.8, "RPBE": -58.3, "spread_in_decades": 14.6}, "at_400_C": {"r²SCAN+rVV10": -21.7, "HSE06+rVV10": -18.4, "rev-vdW-DF2": -22.9, "RPBE": -26.5, "spread_in_decades": 8.1}}, "landing_from_above": {"height_A": 2.29, "nearest_neighbours_A": {"W": [2.82, 2.86, 2.98]}, "guest_hirshfeld_moment_muB": 0.3, "guest_bader_charge_e": 0.28, "largest_move_of_a_sheet_atom_A": 0.25, "cell_moment_muB": {"r²SCAN+rVV10": 1.0, "HSE06+rVV10": 1.0, "rev-vdW-DF2": 1.0, "RPBE": 1.0}, "highest_filled_and_lowest_empty_level_from_the_upper_vacuum_eV": {"r²SCAN+rVV10": [-5.55, -5.15], "HSE06+rVV10": [-5.77, -5.06]}}, "top_of_the_path": {"height_A": 0.0, "nearest_neighbours_A": {"W": [2.54, 2.55, 2.58, 3.23]}, "guest_hirshfeld_moment_muB": 0.03, "guest_bader_charge_e": -0.27, "sheet_bonds_opened": ["W–W from 2.84 to 4.74 Å", "W–W from 2.80 to 3.58 Å"], "sheet_bonds_made": ["S–W from 3.93 to 2.50 Å", "S–W from 3.93 to 2.50 Å"], "largest_move_of_a_sheet_atom_A": 1.48, "cell_moment_muB": {"r²SCAN+rVV10": 1.0, "HSE06+rVV10": 1.0, "rev-vdW-DF2": 1.0, "RPBE": 1.0}, "highest_filled_and_lowest_empty_level_from_the_upper_vacuum_eV": {"r²SCAN+rVV10": [-5.14, -4.83], "HSE06+rVV10": [-5.46, -4.64]}, "energy_of_bending_the_sheet_alone_eV": 5.66}, "lower_minimum_with_an_atom_of_the_sheet_out_of_its_place": {"under_the_deepest_that_counts_eV": 0.27, "height_A": -2.18, "from_the_axis_A": 2.53, "nearest_neighbours_A": {"W": [2.82, 2.87, 3.02]}, "sheet_bonds_opened": ["S–W from 2.39 to 3.92 Å", "S–W from 2.51 to 5.07 Å"], "sheet_bonds_made": ["S–W from 3.65 to 2.38 Å", "S–W from 4.74 to 2.41 Å"]}, "path": {"about": "From above to below, in r²SCAN+rVV10, without the finer mesh. Energies count from the landing from above, and the images' include the smearing's entropy.", "steps": [{"minimum_eV": 0.0, "height_A": 2.29, "nearest_neighbours_A": {"W": [2.82, 2.86, 2.98]}}, {"hop": "climbed", "top_eV": 4.59, "images_height_A": [2.29, 2.28, 1.64, 0.81, 0.0, -0.79, -1.22, -1.93, -2.29], "images_eV": [0.0, 0.0, 2.83, 3.92, 4.59, 3.94, 3.37, 2.37, 0.0], "images_cell_moment_muB": [1.0, 1.0, 1.0, 1.0, 1.0, 1.0, 1.0, 1.0, 1.0]}, {"minimum_eV": 0.0, "height_A": -2.29, "nearest_neighbours_A": {"W": [2.82, 2.86, 2.98]}}], "crosses_this_far_from_the_axis_A": 1.0, "higher_paths_tops_eV": [5.28]}, "structures": {"about": "Cartesian positions in Å, from r²SCAN+rVV10, of the guest and of 24 of the sheet's atoms about its way.", "cell": [[14.265, 8.236, 0.0], [-14.265, 8.236, 0.0], [0.0, 0.0, 17.0]], "empty": ["W 3.91 -3.17 0.00", "W 2.15 -0.56 0.00", "S 3.81 -1.35 1.55", "S 3.81 -1.35 -1.55", "S -3.83 1.38 1.56", "S -3.83 1.38 -1.56", "W -0.69 -0.40 0.00", "W -2.21 2.18 0.00", "S -2.34 4.01 -1.55", "W 0.59 2.14 0.00", "S 2.17 1.25 1.56", "S 2.17 1.25 -1.56", "S 0.74 3.97 1.55", "S 0.74 3.97 -1.55", "W 3.87 2.24 0.00", "W -2.27 -3.11 0.00", "S -0.72 -4.00 1.56", "S -0.72 -4.00 -1.56", "W 0.79 -3.00 0.00", "S 2.30 -4.03 1.55", "S 2.30 -4.03 -1.55", "W -3.83 -0.41 0.00", "S -2.14 -1.23 1.59", "S -2.14 -1.23 -1.59"], "landing_from_above": ["Bi 0.62 -1.12 2.35", "W 3.94 -3.18 0.04", "W 2.25 -0.53 0.07", "S 3.93 -1.35 1.59", "S 3.84 -1.37 -1.52", "S -3.89 1.38 1.55", "S -3.84 1.39 -1.57", "W -0.83 -0.21 0.10", "W -2.23 2.18 0.02", "S -2.33 4.01 -1.55", "W 0.63 2.15 0.06", "S 2.31 1.35 1.58", "S 2.17 1.26 -1.51", "S 0.76 4.00 1.58", "S 0.74 3.96 -1.52", "W 3.91 2.26 -0.02", "W -2.32 -3.13 0.03", "S -0.75 -4.05 1.59", "S -0.71 -3.99 -1.51", "W 0.83 -3.05 0.08", "S 2.35 -4.09 1.60", "S 2.32 -4.03 -1.51", "W -3.92 -0.43 -0.02", "S -2.36 -1.26 1.60", "S -2.18 -1.26 -1.52"], "top_of_the_path": ["Bi 0.23 -0.93 0.00", "W 3.99 -3.20 0.00", "W 2.72 -0.38 0.00", "S 4.07 -1.41 1.63", "S 4.07 -1.41 -1.62", "S -3.69 1.34 1.52", "S -3.69 1.34 -1.52", "W -1.96 0.36 0.00", "W -2.28 2.74 0.00", "S -2.33 4.31 -1.68", "W 0.60 2.28 0.00", "S 2.28 1.40 1.56", "S 2.27 1.40 -1.56", "S 0.75 4.06 1.55", "S 0.75 4.05 -1.55", "W 3.93 2.29 0.00", "W -2.37 -3.29 0.00", "S -0.78 -4.15 1.59", "S -0.78 -4.14 -1.59", "W 0.85 -3.43 0.00", "S 2.44 -4.15 1.60", "S 2.44 -4.14 -1.59", "W -4.25 -0.66 0.00", "S -2.51 -1.41 1.57", "S -2.51 -1.41 -1.57"]}, "run_times": ["relaxation with r²SCAN+rVV10 in our DFT code (3 atoms): 5 s on 8 vCPUs (AMD EPYC).", "starting structures, relaxed by the learned potential PET-MAD-S 1.6 (77 atoms): 58 s on 4 vCPUs (AMD EPYC).", "r²SCAN+rVV10 relaxations in our DFT code, with searches for lower electronic states, 25 runs (77 to 78 atoms): 67 to 517 s each on 16 vCPUs (AMD EPYC, Intel Xeon).", "a search for resting places and paths, by the learned potential PET-MAD-S 1.6 (78 atoms): 2,150 s on 8 vCPUs (AMD EPYC).", "r²SCAN+rVV10 climbing elastic band in our DFT code, with a search for lower electronic states at its top, 4 runs (78 atoms): 1,114 to 2,489 s each on 16 vCPUs (AMD EPYC, Intel Xeon).", "single points in our DFT code, with searches for lower electronic states, by r²SCAN+rVV10, rev-vdW-DF2, RPBE, 4 runs (1 to 78 atoms): 45 to 472 s each on 16 vCPUs (AMD EPYC).", "HSE06+rVV10 single point in our DFT code, started from r²SCAN+rVV10's, with searches for lower electronic states, 2 runs (78 atoms): 33 to 80 s each on one H100.", "single points in our DFT code, with searches for lower electronic states, by r²SCAN+rVV10 (77 atoms): 430 s on 16 vCPUs (Intel Xeon).", "HSE06+rVV10 single point in our DFT code, started from r²SCAN+rVV10's, with searches for lower electronic states, 2 runs (1 to 77 atoms): 12 to 27 s each on one H200.", "r²SCAN+rVV10 relaxation of the solid metal in our DFT code (2 atoms): 10 s on 8 vCPUs (AMD EPYC)."]}